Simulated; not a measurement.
{"material": "GaN with Mg on 25% of the cation sites and Ge on 25% of the cation sites, stress-free", "series": ["GaN with 12 Mg on cation sites and 12 X on cation sites, in a cell of 48 formula units, stress-free: the element X changes", "GaN with 12 X on cation sites and 12 Ge on cation sites, in a cell of 48 formula units, stress-free: the element X changes", "GaN with n Mg on cation sites and n Ge on cation sites, in a cell of 48 formula units, stress-free: the number n changes"], "method": "Plane-wave PAW DFT in our DFT code, with static nuclei, in a neutral periodic cell of 48 formula units, Ga24Mg12Ge12N48. Structures were searched with the learned potential PET-MAD, which also proposed the steps, and relaxed on r²SCAN+rVV10's forces at the k-point (¼, ¼, ¼). Values in r²SCAN, PBEsol and LDA are each relaxed again in that functional, on its own lattice, and HSE06's are single points on the r²SCAN+rVV10 structures. Energies, gaps and charges are taken on four k-points that include Γ, after a search for lower electronic states, which also tries spin in the main method, and in the others if the gap is narrow. A gap is between the last filled and the first empty level there, a defect's included. The smooth cutoff is centred at 570 eV, or 510 eV in HSE06. The cell's size and c/a are free, and it keeps its hexagonal or cubic shape. The cations are in one fixed quasi-random arrangement. Coordinations are Hoppe's effective ones, with their weighted bond lengths. The layered structure is the wurtzite's own cell, relaxed with each column's mean buckling held at zero, so it needn't be a minimum. Rock salt and zinc blende have a quasi-random arrangement of their own. Two cells' levels are lined up by the mean electrostatic potential at their N atoms. There is no vibrational, surface or interface energy.", "known_errors": ["The checks against measurements give mean differences, for r²SCAN+rVV10 unless another method is named. Our marks were set beforehand. A value's is in brackets, and changes between compositions or stresses have to be within 50% of their size, with 80% going the right way.", "The lattice constant a, against AlScN and GaScN films: 0.8% off on 13 values (mark 1%); the changes are 31% off; 9 of 9 go the right way. This met our marks.", "The ratio c/a, against AlScN, AlBN, GaScN and ZnMgO films: 0.9% off on 20 values (mark 1.5%); the changes are 33% off; 12 of 12 go the right way. This met our marks.", "The HSE06 gap, against AlScN, AlBN, AlYN and ZnMgO films: 12% off on 13 values (mark 10%); the changes are 39% off; 7 of 8 go the right way. This missed our marks.", "The dopant's share past which rock salt is lower than wurtzite, against where it first appears in films: 33% off on 4 values (mark 25%). This missed our marks. It's 49% against 35 to 40% in AlScN, 37% against 58% in ZnMgO, and 19% against 30% in AlCrN.", "Other dopants weren't checked, nor the effects of vacancies or strain.", "VASP's r²SCAN+rVV10 differs by 1% on 7 energies (of 339 meV per formula unit on average).", "In undoped crystals, on 33 energies (of 350 meV per formula unit on average), the differences from the RPA are 3% for r²SCAN+rVV10, 5% for r²SCAN, 9% for PBEsol, 6% for LDA and 4% for HSE06.", "A doped cell's stress-free phases are searched twice, the second time harder. So a lower form may remain.", "Another quasi-random arrangement of the dopants changed 36 energies between phases by 5% on average, and 27 meV per formula unit at most."], "energy_over_the_wurtzite_phase_meV_per_formula_unit": {"layered hexagonal (held flat)": {"r²SCAN+rVV10": 377.1, "r²SCAN": 386.9, "PBEsol": 351.2, "LDA": 359.3, "HSE06": 386.2, "methods_agree_on_the_sign": "yes"}, "rock salt": {"r²SCAN+rVV10": 556.0, "r²SCAN": 607.6, "PBEsol": 510.8, "LDA": 511.4, "HSE06": 616.8, "methods_agree_on_the_sign": "yes"}, "zinc blende": {"r²SCAN+rVV10": 24.1, "r²SCAN": 24.4, "PBEsol": 22.1, "LDA": 21.3, "HSE06": 28.1, "methods_agree_on_the_sign": "yes"}}, "lowest_of_these": {"r²SCAN+rVV10": "wurtzite", "r²SCAN": "wurtzite", "PBEsol": "wurtzite", "LDA": "wurtzite", "HSE06": "wurtzite"}, "changes": {"from": "GaN, stress-free", "the layered hexagonal (held flat) phase's energy over the wurtzite phase's, in meV per formula unit": {"r²SCAN+rVV10": -113.1, "r²SCAN": -108.5, "PBEsol": -116.9, "LDA": -127.7, "HSE06": -103.5, "methods_agree_on_the_sign": "yes"}, "the rock salt phase's energy over the wurtzite phase's, in meV per formula unit": {"r²SCAN+rVV10": -335.3, "r²SCAN": -339.5, "PBEsol": -349.7, "LDA": -369.2, "HSE06": -338.3, "methods_agree_on_the_sign": "yes"}, "the zinc blende phase's energy over the wurtzite phase's, in meV per formula unit": {"r²SCAN+rVV10": 10.4, "r²SCAN": 10.4, "PBEsol": 10.5, "LDA": 10.5, "HSE06": 9.2, "methods_agree_on_the_sign": "yes"}, "the wurtzite phase's gap, in eV": {"r²SCAN+rVV10": -0.81, "r²SCAN": -0.81, "PBEsol": -0.8, "LDA": -0.85, "HSE06": -0.81, "methods_agree_on_the_sign": "yes"}, "the wurtzite phase's last filled and first empty levels, in eV": {"HSE06": [0.42, -0.4]}}, "phases": {"wurtzite": {"search": "PET-MAD relaxed 51 starts, of which 51 kept this phase, and r²SCAN+rVV10 refined 2.", "r²SCAN+rVV10": {"a_A": 3.208, "c_A": 5.18, "c_over_a": 1.615, "mean_u": 0.3785, "least_and_most_buckling_of_a_column_A": [0.53, 0.73], "volume_per_cation_site_A3": 23.09, "by_element": {"Ga": {"coordination": 3.9, "bond_A": 1.944, "bader_charge_e": 1.66}, "Mg": {"coordination": 3.9, "bond_A": 2.043, "bader_charge_e": 1.7}, "Ge": {"coordination": 3.8, "bond_A": 1.87, "bader_charge_e": 2.05}, "N": {"coordination": 3.8, "bond_A": 1.94, "bader_charge_e": -1.77}}}, "r²SCAN": {"a_A": 3.215, "c_A": 5.192}, "PBEsol": {"a_A": 3.217, "c_A": 5.195}, "LDA": {"a_A": 3.186, "c_A": 5.149}, "gap_eV": {"r²SCAN+rVV10": 1.56, "r²SCAN": 1.55, "PBEsol": 1.09, "LDA": 1.28, "HSE06": 2.45}}, "layered hexagonal (held flat)": {"r²SCAN+rVV10": {"a_A": 3.363, "c_A": 4.523, "c_over_a": 1.345, "mean_u": 0.5, "least_and_most_buckling_of_a_column_A": [0.0, 0.0], "volume_per_cation_site_A3": 22.15, "by_element": {"Ga": {"coordination": 3.8, "bond_A": 1.967, "bader_charge_e": 1.7}, "Mg": {"coordination": 4.5, "bond_A": 2.096, "bader_charge_e": 1.71}, "Ge": {"coordination": 3.9, "bond_A": 1.904, "bader_charge_e": 2.08}, "N": {"coordination": 3.9, "bond_A": 1.971, "bader_charge_e": -1.8}}}, "r²SCAN": {"a_A": 3.365, "c_A": 4.551}, "PBEsol": {"a_A": 3.376, "c_A": 4.528}, "LDA": {"a_A": 3.345, "c_A": 4.483}, "gap_eV": {"r²SCAN+rVV10": 1.14, "r²SCAN": 1.12, "PBEsol": 0.69, "LDA": 0.79, "HSE06": 1.95}, "last_filled_and_first_empty_levels'_shifts_from_the_wurtzite_phase_eV": {"HSE06": [0.33, -0.17]}}, "rock salt": {"search": "PET-MAD relaxed 51 starts, of which 51 kept this phase, and r²SCAN+rVV10 refined 2.", "r²SCAN+rVV10": {"a_A": 4.223, "volume_per_cation_site_A3": 18.82, "by_element": {"Ga": {"coordination": 5.8, "bond_A": 2.102, "bader_charge_e": 1.74}, "Ge": {"coordination": 5.8, "bond_A": 2.028, "bader_charge_e": 2.11}, "Mg": {"coordination": 5.9, "bond_A": 2.18, "bader_charge_e": 1.72}, "N": {"coordination": 5.7, "bond_A": 2.096, "bader_charge_e": -1.82}}}, "r²SCAN": {"a_A": 4.232}, "PBEsol": {"a_A": 4.237}, "LDA": {"a_A": 4.197}, "gap_eV": {"r²SCAN+rVV10": 1.73, "r²SCAN": 1.73, "PBEsol": 1.2, "LDA": 1.23, "HSE06": 2.46}, "last_filled_and_first_empty_levels'_shifts_from_the_wurtzite_phase_eV": {"HSE06": [-0.32, -0.31]}}, "zinc blende": {"search": "PET-MAD relaxed 51 starts, of which 51 kept this phase, and r²SCAN+rVV10 refined 2.", "r²SCAN+rVV10": {"a_A": 4.521, "volume_per_cation_site_A3": 23.1, "by_element": {"Ga": {"coordination": 3.9, "bond_A": 1.945, "bader_charge_e": 1.64}, "Ge": {"coordination": 3.9, "bond_A": 1.877, "bader_charge_e": 2.04}, "Mg": {"coordination": 3.9, "bond_A": 2.035, "bader_charge_e": 1.69}, "N": {"coordination": 3.8, "bond_A": 1.941, "bader_charge_e": -1.75}}}, "r²SCAN": {"a_A": 4.53}, "PBEsol": {"a_A": 4.533}, "LDA": {"a_A": 4.491}, "gap_eV": {"r²SCAN+rVV10": 1.56, "r²SCAN": 1.56, "PBEsol": 1.09, "LDA": 1.29, "HSE06": 2.45}, "last_filled_and_first_empty_levels'_shifts_from_the_wurtzite_phase_eV": {"HSE06": [-0.07, -0.06]}}}, "r²SCAN+rVV10_structure_of_the_wurtzite_phase": {"cell_A": [[9.625, 0.0, 0.0], [0.0, 11.114, 0.0], [0.0, 0.0, 10.361]], "fractional_positions": {"Ga": "0.9969 0.9957 0.0011; 0.1720 0.2477 0.0023; 0.0006 0.0016 0.5010; 0.1673 0.2486 0.5027; 0.0005 0.1679 0.7501; 0.1630 0.4134 0.7476; 0.9952 0.6661 0.2495; 0.0024 0.5000 0.5046; 0.0009 0.6649 0.7489; 0.3287 0.1638 0.2491; 0.4974 0.4170 0.2529; 0.4961 0.2471 0.5044; 0.4999 0.9262 0.2512; 0.4977 0.9173 0.7505; 0.8353 0.2493 0.9965; 0.6682 0.9994 0.5022; 0.8384 0.2461 0.5026; 0.6652 0.1695 0.7491; 0.8321 0.4166 0.7479; 0.6641 0.4982 0.9984; 0.8331 0.9215 0.2534; 0.6660 0.4983 0.5053; 0.8348 0.7555 0.5027; 0.6674 0.6671 0.7491", "Mg": "0.0042 0.1635 0.2454; 0.1688 0.4139 0.2487; 0.1654 0.9181 0.2438; 0.1674 0.9161 0.7501; 0.3355 0.0000 0.9954; 0.3317 0.0007 0.5016; 0.3380 0.1655 0.7466; 0.5030 0.4141 0.7502; 0.3329 0.4971 0.9999; 0.3323 0.6679 0.7466; 0.6688 0.0010 0.9973; 0.8316 0.7524 0.9959", "Ge": "0.0013 0.4971 0.9974; 0.1704 0.7496 0.0003; 0.1566 0.7561 0.5049; 0.5020 0.2525 0.9980; 0.4976 0.7496 0.9931; 0.3340 0.6614 0.2480; 0.3293 0.4940 0.5077; 0.5038 0.7550 0.5021; 0.6667 0.1681 0.2509; 0.8311 0.4172 0.2501; 0.6681 0.6681 0.2513; 0.8365 0.9222 0.7515", "N": "0.9880 0.9931 0.1834; 0.1745 0.2484 0.1838; 0.0008 0.1671 0.4430; 0.1692 0.4236 0.4453; 0.9886 0.0027 0.6881; 0.1590 0.2522 0.6885; 0.0010 0.1660 0.9402; 0.1536 0.4163 0.9387; 0.9845 0.4996 0.1826; 0.1710 0.7328 0.1863; 0.0002 0.6665 0.4384; 0.1572 0.9063 0.4419; 0.9951 0.5006 0.6897; 0.1567 0.7429 0.6781; 0.0124 0.6583 0.9423; 0.1585 0.9035 0.9496; 0.3421 0.0012 0.1938; 0.5098 0.2518 0.1890; 0.3334 0.1763 0.4352; 0.4956 0.4234 0.4418; 0.3410 0.9934 0.6943; 0.5119 0.2479 0.6820; 0.3445 0.1789 0.9446; 0.5078 0.4107 0.9498; 0.3429 0.5076 0.1977; 0.5024 0.7449 0.1889; 0.3342 0.6695 0.4380; 0.5103 0.9066 0.4373; 0.3273 0.4962 0.6824; 0.5101 0.7496 0.6771; 0.3331 0.6747 0.9470; 0.5065 0.9014 0.9381; 0.6680 0.0093 0.1978; 0.8200 0.2603 0.1895; 0.6676 0.1683 0.4327; 0.8336 0.4187 0.4319; 0.6737 0.9981 0.6907; 0.8328 0.2523 0.6897; 0.6645 0.1773 0.9395; 0.8374 0.4226 0.9413; 0.6707 0.5052 0.1967; 0.8235 0.7482 0.1979; 0.6616 0.6674 0.4350; 0.8321 0.9171 0.4416; 0.6767 0.5068 0.6866; 0.8341 0.7563 0.6924; 0.6524 0.6618 0.9390; 0.8379 0.9192 0.9257"}}, "run_times": ["one phase's search with PET-MAD, and its r²SCAN+rVV10 relaxations in our DFT code, 6 runs (96 atoms): 140 to 198 s each on 8 vCPUs (AMD EPYC 9755, Intel Xeon, Intel Xeon Platinum 8488C).", "one route's r²SCAN+rVV10 relaxations and elastic bands in our DFT code, with starts and steps from PET-MAD (96 atoms): 671 s on 8 vCPUs (AMD EPYC 9755).", "r²SCAN+rVV10 single points in our DFT code, with a search for lower electronic states and Bader charges (96 atoms): 685 s on 8 vCPUs (AMD EPYC 9755).", "the phases, bands and saddle relaxed again in r²SCAN, in our DFT code, with steps from PET-MAD (96 atoms): 476 s on 8 vCPUs (AMD EPYC 9755).", "r²SCAN single points in our DFT code, with a search for lower electronic states (96 atoms): 123 s on 8 vCPUs (AMD EPYC 9755).", "the phases, bands and saddle relaxed again in PBEsol, in our DFT code, with steps from PET-MAD (96 atoms): 576 s on 8 vCPUs (AMD EPYC 9755).", "PBEsol single points in our DFT code, with a search for lower electronic states (96 atoms): 303 s on 8 vCPUs (AMD EPYC 9755).", "the phases, bands and saddle relaxed again in LDA, in our DFT code, with steps from PET-MAD (96 atoms): 465 s on 8 vCPUs (AMD EPYC 9755).", "LDA single points in our DFT code, with a search for lower electronic states (96 atoms): 102 s on 8 vCPUs (AMD EPYC 9755).", "HSE06 single points in our DFT code, with a search for lower electronic states (96 atoms): 79 s on one H100."]}